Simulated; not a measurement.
{"formula": "C16H14N2O5", "space_group": "P-1", "property": "spin–orbit splittings at the band edges", "method": {"name": "r²SCAN with spin–orbit coupling", "program": "dft", "known_error": "In our tests on 11 semiconductors with no atom heavier than tellurium, r²SCAN's split-off energies were typically 5% under the measured ones (in Carrier and Wei, arXiv:cond-mat/0403409), while its gaps are usually too narrow, and its spin splittings have had only one test against measurement (Sakano et al., arXiv:1205.3005)."}, "notes": ["The bands, and so the gap, were made self-consistent with spin–orbit coupling, with no atom moved.", "The crystal has an inversion, which with time reversal keeps every level twofold, so no band's spins are split.", "Coordinates of k are in the reciprocal axes of the conventional cell."], "caution": "The crystal's structure or ground state is in some doubt; see the notes after the results.", "structure": {"cell": {"a": 6.76, "b": 7.514, "c": 15.144, "alpha": 83.15, "beta": 73.43, "gamma": 67.78}, "sites": [["C", "2i", 0.0562, 0.4313, 0.3634], ["C", "2i", 0.1409, 0.2243, 0.3376], ["C", "2i", 0.1546, 0.1693, 0.2516], ["C", "2i", 0.2233, 0.1219, 0.8992], ["C", "2i", 0.2408, 0.0744, 0.8113], ["C", "2i", 0.2123, 0.079, 0.4018], ["C", "2i", 0.2278, 0.038, 0.0637], ["C", "2i", 0.2355, 0.9745, 0.2273], ["C", "2i", 0.2594, 0.9845, 0.9717], ["C", "2i", 0.2598, 0.916, 0.1367], ["C", "2i", 0.3051, 0.8831, 0.7912], ["C", "2i", 0.2965, 0.8825, 0.3803], ["C", "2i", 0.3038, 0.834, 0.2937], ["C", "2i", 0.3171, 0.7916, 0.9469], ["C", "2i", 0.343, 0.7404, 0.8591], ["C", "2i", 0.379, 0.735, 0.4498], ["H", "2i", 0.177, 0.4635, 0.3872], ["H", "2i", 0.0995, 0.2811, 0.2025], ["H", "2i", 0.0943, 0.5323, 0.5799], ["H", "2i", 0.02, 0.5244, 0.3045], ["H", "2i", 0.2104, 0.1841, 0.7587], ["H", "2i", 0.1786, 0.1897, 0.0749], ["H", "2i", 0.2451, 0.0321, 0.5264], ["H", "2i", 0.2506, 0.7472, 0.5144], ["H", "2i", 0.3147, 0.7618, 0.1277], ["H", "2i", 0.3684, 0.6827, 0.2764], ["H", "2i", 0.3402, 0.6798, 0.9992], ["H", "2i", 0.3873, 0.5921, 0.8425], ["H", "2i", 0.4358, 0.5903, 0.4238], ["H", "2i", 0.5172, 0.7526, 0.4672], ["O", "2i", -0.0517, 0.56, 0.1349], ["O", "2i", 0.2516, 0.3746, 0.9622], ["O", "2i", 0.1985, 0.1387, 0.4842], ["O", "2i", 0.2839, 0.9671, 0.643], ["O", "2i", 0.3901, 0.6633, 0.6804], ["N", "2i", 0.1703, 0.3256, 0.9107], ["N", "2i", 0.3288, 0.8338, 0.6991]], "relaxed_in": "r²SCAN+rVV10", "starting_structure": "a measured one from the Crystallography Open Database"}, "values": {"r²SCAN_gap_without_the_coupling_eV": 1.13, "r²SCAN_gap_with_the_coupling_eV": 1.13, "valence_top_at": "zone-boundary point k = (0.5, 0.5, 0)", "conduction_bottom_at": "zone-boundary point k = (0.5, 0, 0.5)", "valence_spin_splitting_meV": 0, "valence_spin_splitting_coefficient_α_eV_Å": 0, "conduction_spin_splitting_meV": 0, "conduction_spin_splitting_coefficient_α_eV_Å": 0}, "ground_state": {"method": "r²SCAN+rVV10", "program": "dft", "energy_above_hull_meV_per_atom": 377, "magnetic_order": "none"}, "notes_on_the_results": {"notes": ["Without the coupling, neither edge is a threefold level that lies clear of the other bands, so no split-off energy is given.", "The remaining notes are on the crystal's structure and ground state.", "The crystal's relaxation moved far from the starting structure.", "Its volume ends 7% smaller than in the measured structure from which it began. The calculation leaves out thermal and zero-point expansion.", "In our tests on crystals of molecules, so narrow a gap in r²SCAN+rVV10 was typically 25 to 40% narrower than HSE06's, which may itself be too narrow."]}, "run_times": {"this_property": ["r²SCAN single point, 2 runs (74 atoms): 21 s (18 k-points) and 37 s (60 k-points) on 16 vCPUs (Intel Xeon).", "r²SCAN single point with band energies, 3 runs (74 atoms, 18 k-points): from 19 s (bands at 15 k-points) to 65 s (bands at 71 k-points) on 16 vCPUs (Intel Xeon), summing to 2.3 min.", "r²SCAN+SOC single point with band energies (74 atoms, 18 k-points, with a search for the band edges over many further k-points): 76 s on 16 vCPUs (Intel Xeon).", "Together these used 72 vCPU-minutes."]}}